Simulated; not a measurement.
{"formula": "Cu2PdTe4", "space_group": "Imma", "property": "plasma frequency and Fermi velocity", "method": {"name": "r²SCAN", "program": "The DFT code and BoltzTraP2 26.3.1", "known_error": "In our tests on 28 metals, its plasma frequencies missed the measured ones by 13% in the median and were mostly too high, most of all in the magnets Fe and FeSn, at 1.7 and 2.6 times the measured."}, "notes": ["BoltzTraP2 interpolated the bands from 729 irreducible k-points. The sums over the Fermi surface are at 300 K, without spin–orbit coupling. The plasma frequency is Drude's, unscreened. All electrons are taken to have one mean free path λ, which isn't calculated. Correlations that make electrons heavier are left out."], "values": {"plasma_frequency_eV": 3.76, "rms_fermi_velocity_1e5_m_per_s": 4.71, "resistivity_times_mean_free_path_1e-16_ohm_m2": 17.2, "lowest_plasma_frequency_eV": 3.68, "highest_plasma_frequency_eV": 3.89, "resistivity_times_mean_free_path_along_best_axis_1e-16_ohm_m2": 16.2, "resistivity_times_mean_free_path_along_worst_axis_1e-16_ohm_m2": 17.9}, "structure": {"cell": {"a": 7.605, "b": 8.024, "c": 11.192}, "sites": [["Cu", "4c", 0.25, 0.25, 0.25], ["Cu", "4e", 0, 0.25, 0.6357], ["Pd", "4a", 0, 0, 0], ["Te", "8h", 0, 0.0151, 0.2415], ["Te", "8i", 0.2381, 0.25, 0.0088]], "relaxed_in": "r²SCAN", "starting_structure": "a calculated one from the Alexandria database"}, "ground_state": {"method": "r²SCAN", "program": "dft", "energy_above_hull_meV_per_atom": 68, "magnetic_order": "none"}, "notes_on_the_results": {"notes": ["The plasma frequency is 3.89 eV along b, 3.71 along c and 3.68 along a, with a root mean square of 3.76. On their own k-mesh, these sums have 0.59 states per eV and atom at the Fermi level.", "The resistivity times λ is 16.2 × 10⁻¹⁶ Ω m² along b, 17.6 along c and 17.9 along a, with a harmonic mean of 17.2."]}, "run_times": {"this_property": ["r²SCAN single point with band energies, 7 runs (14 atoms, 5×5×5 k-mesh): from 15 s (bands at 46 k-points) to 2.3 min (bands at 729 k-points) on 16 vCPUs (Intel Xeon), summing to 5.8 min.", "BoltzTraP2, band interpolation and Boltzmann transport, 4 runs (14 atoms, 9 bands): from 4 s (46 irreducible k-points) to 6 s (729 irreducible k-points) on 4 vCPUs (AMD EPYC), summing to 20 s.", "Together these used 94 vCPU-minutes."]}}